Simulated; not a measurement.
{"formula": "Dy4CrGa12", "space_group": "Im-3m", "property": "phonon spectrum", "method": {"name": "harmonic phonons by finite displacements in r²SCAN", "program": "Our DFT code for the forces and phonopy 4.13 for the interpolation, with our own scripts for the force constants and sums", "known_error": "In our tests on crystals that r²SCAN makes magnetic metals, the highest optical frequency at Γ, without any longitudinal shift, was typically 4% from the measured one and at worst 19% (12 crystals), but it gave a stable ferromagnet (hcp Co) a large imaginary mode in two programs."}, "notes": ["The force constants are from frozen waves at 3 distinct wavevectors, on a superlattice that is at least 14 Å across.", "The electrons are smeared by 0.15 eV, which weakens any anomaly that comes from the Fermi surface.", "The sums over the modes are given whether or not the crystal survives to each temperature, and leave out anharmonicity, thermal expansion, the electrons' part and the spins' part.", "The sums also lack the part of the 4f electrons that are held in the core.", "The k-points can move a metal's low modes far: in our tests a denser mesh raised one by half in one metal, and made a large imaginary one real in another.", "An instability that the Fermi surface causes between the calculated wavevectors could be missed, as could a weak one to a uniform strain.", "The Debye temperature is that of a Debye spectrum with the same mean frequency, and can lie far from the usual one, which rests on the sound waves.", "The dispersion's lines are in the reciprocal axes of the conventional cell, and run from Γ up to the wave that doubles the primitive cell. A point with * is interpolated, which is least sure for the lowest branches, and can make a real mode imaginary.", "Our tests of these vibrations against measurement had no crystal with a partly filled 4f shell in the core.", "The remaining notes are on the crystal's structure and ground state.", "Dy is calculated as trivalent, with its 4f electrons held in the core, so their moment and levels are left out. Its PAW file is pslibrary's, regenerated with an added f projector that was set by agreement with VASP.", "r²SCAN puts the magnetic metals Cr, Fe and Co too low in energy beside many of their compounds, so one that has been made can seem unstable, most of all where that element is among its competing phases.", "r²SCAN can give a metal moments that are too large, or that the real one lacks, and can choose the wrong order."], "caution": "The crystal's structure or ground state is in some doubt; see the notes after the results.", "structure": {"cell": {"a": 8.586}, "sites": [["Dy", "8c", 0.25, 0.25, 0.25], ["Cr", "2a", 0, 0, 0], ["Ga", "12d", 0.25, 0, 0.5], ["Ga", "12e", 0.2991, 0, 0]], "relaxed_in": "r²SCAN", "starting_structure": "a measured one from the Crystallography Open Database"}, "values": {"has_imaginary_modes": false, "highest_frequency_cm-1": 243, "optical_frequencies_at_gamma_cm-1": [65, 65, 65, 90, 90, 90, 97, 97, 98, 108, 110, 110, 110, 118, 118, 118, 120, 120, 120, 120, 120, 123, 123, 123, 128, 128, 128, 144, 152, 152, 152, 162, 162, 162, 168, 168, 168, 170, 170, 170, 180, 180, 181, 181, 181, 240, 240, 240], "frequencies_at_zone_boundary_cm-1": {"N": [51, 54, 55, 62, 66, 71, 75, 78, 88, 89, 91, 91, 95, 97, 99, 107, 108, 108, 115, 117, 121, 125, 126, 128, 128, 131, 132, 137, 138, 142, 145, 149, 151, 155, 158, 161, 162, 165, 166, 167, 171, 171, 175, 177, 178, 180, 180, 184, 241, 242, 243], "H": [57, 57, 57, 85, 86, 86, 86, 90, 90, 90, 91, 91, 91, 91, 91, 91, 95, 95, 102, 119, 119, 120, 120, 120, 133, 133, 133, 146, 146, 146, 147, 147, 147, 160, 160, 160, 166, 166, 166, 169, 169, 169, 172, 172, 173, 185, 185, 185, 242, 242, 242]}, "dispersion_cm-1": {"(ζ, 0, 0)": {"ζ = 0": [0, 0, 0, 65, 65, 65, 90, 90, 90, 97, 97, 98, 109, 110, 110, 110, 118, 118, 118, 119, 119, 120, 120, 120, 123, 123, 123, 128, 128, 128, 144, 152, 152, 152, 162, 162, 162, 168, 168, 168, 170, 170, 170, 180, 180, 181, 181, 181, 240, 240, 240], "ζ = 1/2*": [45, 45, 62, 66, 66, 71, 76, 84, 88, 88, 90, 97, 98, 100, 101, 101, 104, 110, 110, 114, 119, 123, 123, 130, 131, 131, 133, 133, 139, 143, 144, 149, 149, 160, 161, 161, 162, 162, 167, 167, 170, 175, 175, 177, 180, 180, 180, 182, 241, 241, 242], "ζ = 1": [57, 57, 57, 85, 86, 86, 86, 90, 90, 90, 91, 91, 91, 91, 91, 91, 95, 95, 102, 119, 119, 120, 120, 120, 133, 133, 133, 146, 146, 146, 147, 147, 147, 160, 160, 160, 166, 166, 166, 169, 169, 169, 172, 172, 173, 185, 185, 185, 242, 242, 242]}, "(ζ, ζ, 0)": {"ζ = 0": [0, 0, 0, 65, 65, 65, 90, 90, 90, 97, 97, 98, 109, 110, 110, 110, 118, 118, 118, 119, 119, 120, 120, 120, 123, 123, 123, 128, 128, 128, 144, 152, 152, 152, 162, 162, 162, 168, 168, 168, 170, 170, 170, 180, 180, 181, 181, 181, 240, 240, 240], "ζ = 1/4*": [30, 34, 55, 60, 65, 69, 80, 85, 85, 88, 90, 101, 103, 104, 105, 108, 108, 110, 118, 119, 121, 124, 124, 124, 125, 129, 130, 132, 135, 136, 142, 149, 152, 157, 160, 165, 165, 165, 167, 169, 169, 172, 174, 174, 176, 180, 182, 185, 241, 241, 241], "ζ = 1/2": [51, 54, 55, 62, 66, 71, 75, 78, 88, 89, 91, 91, 95, 97, 99, 107, 108, 108, 115, 117, 121, 125, 126, 128, 128, 131, 132, 137, 138, 142, 145, 149, 151, 155, 158, 161, 162, 165, 166, 167, 171, 171, 175, 177, 178, 180, 180, 184, 241, 242, 243]}, "(ζ, ζ, ζ)": {"ζ = 0": [0, 0, 0, 65, 65, 65, 90, 90, 90, 97, 97, 98, 109, 110, 110, 110, 118, 118, 118, 119, 119, 120, 120, 120, 123, 123, 123, 128, 128, 128, 144, 152, 152, 152, 162, 162, 162, 168, 168, 168, 170, 170, 170, 180, 180, 181, 181, 181, 240, 240, 240], "ζ = 1/2*": [62, 62, 62, 65, 65, 65, 72, 72, 72, 73, 73, 95, 101, 101, 101, 115, 115, 115, 121, 121, 121, 124, 127, 127, 127, 132, 132, 139, 139, 139, 141, 155, 155, 155, 160, 160, 160, 162, 162, 162, 162, 162, 173, 182, 182, 182, 183, 183, 242, 242, 242], "ζ = 1": [57, 57, 57, 85, 86, 86, 86, 90, 90, 90, 91, 91, 91, 91, 91, 91, 95, 95, 102, 119, 119, 120, 120, 120, 133, 133, 133, 146, 146, 146, 147, 147, 147, 160, 160, 160, 166, 166, 166, 169, 169, 169, 172, 172, 173, 185, 185, 185, 242, 242, 242]}}, "density_of_states": {"bin_width_cm-1": 20, "percent_of_modes": [0, 1, 5, 9, 13, 12, 17, 13, 20, 5, 0, 0, 6]}, "mean_frequency_cm-1": 132, "mean_frequency_by_element_cm-1": {"Dy": 106, "Cr": 197, "Ga": 136}, "debye_temperature_of_the_mean_frequency_K": 254, "widest_gap_cm-1": 55, "branch_groups": [{"branches": 48, "range_cm-1": [0, 185], "kinetic_energy_percent": {"Ga": 73, "Dy": 25}}, {"branches": 3, "range_cm-1": [240, 243], "kinetic_energy_percent": {"Cr": 67, "Ga": 33}}], "zero_point_energy_meV_per_atom": 24.6, "vibrational_free_energy_meV_per_atom": {"50 K": 24, "100 K": 19, "200 K": -4, "298 K": -39, "600 K": -188, "1000 K": -447}, "vibrational_entropy_J_per_K_mol_atoms": {"50 K": 4.5, "100 K": 14.4, "200 K": 29.0, "298 K": 38.4, "600 K": 55.5, "1000 K": 68.1}, "isochoric_heat_capacity_J_per_K_mol_atoms": {"50 K": 9.5, "100 K": 18.4, "200 K": 23.0, "298 K": 24.0, "600 K": 24.7, "1000 K": 24.9}, "isochoric_specific_heat_at_298_K_J_per_g_K": 0.265, "mean_on_site_force_constant_N_per_m": {"Dy": 122, "Cr": 133, "Ga": 82}, "rms_displacement_along_one_axis_at_298_K_Å": {"Dy": 0.081, "Cr": 0.091, "Ga": 0.094}, "rms_displacement_along_one_axis_at_0_K_Å": {"Dy": 0.034, "Cr": 0.045, "Ga": 0.045}}, "ground_state": {"method": "r²SCAN", "program": "our DFT code", "energy_above_hull_meV_per_atom": 19, "magnetic_order_without_4f_moments": "ferromagnetic", "kind_of_order_is_decided_in_this_method": false}, "notes_on_the_results": {"notes": ["The zone's boundary is listed only where a wave doubles the cell. The softest mode there has 67% of its kinetic energy on Ga, 21% on Dy and 12% on Cr. Cr moves furthest.", "The forces are those of its calculated ferromagnetic order at 0 K.", "The remaining notes are on the crystal's structure and ground state.", "The magnetic order is undecided, since the lowest states are too close to rank with confidence."]}, "run_times": {"this_property": ["Our DFT code, r²SCAN single point, 19 runs (spin-polarised): from 30 s (17 atoms, 256 k-points) to 9.4 min (34 atoms, 128 k-points) on 16 vCPUs (Intel Xeon), summing to 1.9 h.", "phonopy, phonon spectrum and thermal properties from given force constants (17 atoms): 2 s on 4 vCPUs (AMD EPYC).", "phonopy, phonon density of states from given force constants (17 atoms): 2 s on 4 vCPUs (AMD EPYC).", "phonopy, phonon dispersion from given force constants (17 atoms): 2 s on 4 vCPUs (AMD EPYC).", "Together these used 31 vCPU-hours."]}}